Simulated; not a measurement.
{"molecule": "Hf(CF3)(NMe2)3", "what": "How tris(dimethylamido)(trifluoromethyl)hafnium ionises, takes up an electron and breaks into ions, in the gas", "formula": "C7H18F3HfN3", "ligands": {"CF3": "trifluoromethyl", "NMe2": "dimethylamido"}, "about": "Each species is calculated as one molecule in vacuum, in its lowest form found. Molecules are chosen to fill series, and some have never been made.", "series": ["The ions of Hf(NMe2)3X, in the gas", "The ions of Hf(CF3)X3, in the gas", "The ions of Hf(CF3)₄₋ₙ(NMe2)ₙ, in the gas", "Ions by the loss of X from Hf(NMe2)3X, in the gas", "Ions by the loss of CF3 from Hf(CF3)X3, in the gas", "Ions by the loss of NMe2 from Hf(NMe2)3X, in the gas", "Ions by the loss of X from Hf(CF3)X3, in the gas"], "method": {"program": "PySCF 2.15.1, with density fitting. Our own code converges most of its orbitals, by direct minimisation, moves the atoms, and does some of its sums in a faster order.", "structures": "Relaxed in ωB97X-D3(BJ) and def2-TZVP (def2-SVP on C and H past 12 atoms), with core potentials beyond Kr, and with diffuse s and p functions for an anion. Differences of its forces gave the harmonic vibrations. Hirshfeld's charges and spins rest on spherical, spin-restricted Hartree–Fock atoms in their ground configurations, with fractional fillings.", "search": "A neutral's shapes, conformers and spins were searched with the learned potential OrbMol-v2, and then with DFT. Each ion was relaxed in its likely spins, first in def2-SVP, from the neutral's structure, from forms that the potential proposed and, with up to 8 atoms, from stretched and bent ones. NMe2⁺ also started with a hydrogen moved on to the radical's N, O or S. An ion is given in the lowest form that any start reached, even if its bonds changed. Other isomers weren't searched for, and may lie lower.", "energies": "Differences of single points on those structures, with all electrons and scalar relativity (X2C), in x2c-TZVPPall with diffuse s, p and d functions (on H, x2c-TZVPall with a diffuse s). Each electronic state is the lowest found in ωB97X-D3(BJ), and the other methods start from it. Open shells are unrestricted, and so is a singlet where that was found to lower it. The main method is ωB97M-V, whose VV10 term is added after convergence, and B2GP-PLYP is a double hybrid. Each species has the spin that is lowest in ωB97M-V, unless all three other functionals put another lower. PBE0, and r²SCAN more so, tend to spread a hole or an extra electron too widely, which makes such ions too stable. An anion counts only if it holds its electron, in ωB97M-V and at its own structure, since the energy of one that doesn't depends on the basis.", "shared_terms": "Every method's value includes the same spin–orbit shift, from two-component X2C with Boettger's screening, in a split-valence basis, with 30% exact and 70% non-collinear Slater exchange, whose spin part is scaled where a transition metal's spin would otherwise change. In tests that scaling itself lowered a state by up to 0.14 eV (2% of an ionisation energy), and which states had it isn't recorded. The shift can also miss much of a degenerate level's lowering, which matters most in small radicals of heavy metals. Adiabatic values and thresholds are for 0 K, with the same unscaled zero-point energies. Vertical ones have none. An affinity is positive where the anion lies below the neutral.", "neutrals_whose_search_was_refined_in_PBE0-D3(BJ)_in_dft": ["Hf(CF3)(NMe2)3", "Hf(NMe2)3", "CF3", "Hf(CF3)(NMe2)2", "NMe2"]}, "checks_against_measurements": ["On 24 measured vertical ionisation energies of transition metals' compounds (d⁰ and d¹⁰ halides and oxides, metallocenes and two carbonyls), ωB97M-V is off by a mean of 0.22 eV (2.3%), which passes the limit of 5% that was set beforehand, as do its trends. It had no case like this one, so this counts as unchecked.", "On 23 measured adiabatic ionisation energies of transition metals' compounds (small oxides, carbonyls, Cp compounds and three monofluorides), ωB97M-V is off by a mean of 0.22 eV (2.9%), which passes the limit of 5% that was set beforehand, as do its trends. It had no case like this one, so this counts as unchecked.", "On 36 measured adiabatic electron affinities of transition metals' compounds (mostly oxides and carbonyls, with only two halides), ωB97M-V is off by a mean of 0.20 eV (9.8%), which passes the limit of 12% that was set beforehand, as do its trends. It had no case like this one, so this counts as unchecked.", "On 14 measured vertical detachment energies (two thirds of them of metal halides' closed-shell anions), ωB97M-V is off by a mean of 0.13 eV (2.7%), but that is too few to judge. It gave no value for 1 more. Its mean signed error is -2.0%, and its largest is 0.22 eV. Its differences between related molecules are 17% off, and 5 of the 5 that are clearly not zero have the right sign. The other methods' mean errors are PBE0-D3(BJ) 11.1% on 14, r²SCAN-D4 15.0% on 14, B2GP-PLYP-D3(BJ) 5.4% on 14, CCSD(T) 1.2% on 14.", "On 16 measured thresholds of dissociative ionisation (of halomethanes, three hydrides and three carbonyls), ωB97M-V is off by a mean of 0.25 eV (2.1%), which passes the limit of 3% that was set beforehand, as do its trends. It had no case like this one, so this counts as unchecked.", "Vertical affinities and the other thresholds have no check of their own."], "check_of_the_search": "120 of these molecules, of up to 25 atoms, were drawn at random and calculated again from other starts, with twice the search. Of 63 main-group ones, 59 kept their ionisation energies and adiabatic affinity within 0.05 eV (about 0.5% of an ionisation energy), and in 1 a value changed by over 0.2 eV or only one search found the ion. Of 57 with a transition metal, 54 kept their ionisation energies and adiabatic affinity within 0.05 eV (about 0.5% of an ionisation energy), and in none a value changed by over 0.2 eV or only one search found the ion.", "check_in_a_second_code": "Psi4 1.11 repeated ωB97M-V's single points for 56 small molecules drawn at random, from its own first guess and with no search for the electronic state. Of 99 adiabatic ionisation energies and affinities, 88 agree within 0.02 eV (about 0.2% of an ionisation energy, or 1% of an affinity), and 9 differ by over 0.1 eV. In 8 of those Psi4's total energies are the higher, as they would be if it stopped in a higher state. The median difference is 0.3 meV. ", "ionisation": {"vertical_ionisation_energy": {"eV": {"ωB97M-V": 8.41, "PBE0-D3(BJ)": 7.91, "r²SCAN-D4": 7.54, "B2GP-PLYP-D3(BJ)": 8.39}, "agreement": "They agree on its sign, and span 0.87 eV (10% of ωB97M-V's).", "of_which_eV": {"spin–orbit": 0.0}}, "adiabatic_ionisation_energy": {"the_ion_is": "rearranged", "eV": {"ωB97M-V": 6.06, "PBE0-D3(BJ)": 5.92, "r²SCAN-D4": 5.76, "B2GP-PLYP-D3(BJ)": 6.05}, "agreement": "They agree on its sign, and span 0.30 eV (5% of ωB97M-V's).", "of_which_eV": {"zero-point": 0.04, "spin–orbit": 0.01}}, "the_ion's_relaxation_from_the_neutral's_structure_in_ωB97M-V_eV": -2.39, "the_orbital_that_is_emptied_in_ωB97M-V": {"percent_on": {"N 2p": 68, "H 1s": 18, "Hf 5d": 8}, "rms_radius_Å": 1.6, "without_that_electron_it_is_a": "doublet"}, "notes": ["Hf(CF3)(NMe2)3⁺ has 1 stretched or broken C–F bond (3.51 Å), 1 new Hf–F contact at a bonding distance (1.90 Å) and 1 new C–N contact at a bonding distance (1.49 Å).", "A spectrum is unlikely to show the adiabatic value, since that form is so unlike the neutral, and a barrier may lie between them."]}, "attachment": {"adiabatic_electron_affinity": {"eV": {"ωB97M-V": -0.19, "PBE0-D3(BJ)": -0.18, "r²SCAN-D4": -0.12, "B2GP-PLYP-D3(BJ)": -0.26}, "agreement": "They agree on its sign, and span 0.14 eV (74% of ωB97M-V's).", "of_which_eV": {"zero-point": 0.11, "spin–orbit": -0.03}}, "anion's_vertical_detachment_energy": {"eV": {"ωB97M-V": 1.04, "PBE0-D3(BJ)": 1.08, "r²SCAN-D4": 1.13, "B2GP-PLYP-D3(BJ)": 0.97}, "agreement": "They agree on its sign, and span 0.16 eV (15% of ωB97M-V's).", "of_which_eV": {"spin–orbit": 0.0}}, "the_extra_electron's_orbital_in_the_relaxed_anion_in_ωB97M-V": {"percent_on": {"Hf 5d": 66, "Hf 6s": 19, "beyond the free atoms' filled and partly filled shells": 5}, "rms_radius_Å": 1.9, "without_that_electron_it_is_a": "singlet"}, "notes": ["At the neutral's structure, Hf(CF3)(NMe2)3⁻ isn't bound in these calculations, so no vertical affinity is given.", "In ωB97M-V the anion lies above the neutral and a free electron, so it's at best metastable.", "With its dipole of 4.7 D in ωB97M-V, the neutral may hold an electron very weakly at its own structure, farther out than these bases reach."]}, "breaking": {"a_threshold_is": "The least energy that an electron has to bring, for two parts at rest in their lowest forms. An ion can appear later than that, since no barrier or rate of breaking is calculated, and attachment happens only at the molecule's resonances, which aren't calculated either. A negative threshold means that the step gives out energy. To break a bond into neutrals or an ion pair, an electron usually has to excite the molecule first, which can take several eV more than the energy given. Only the breaks that are listed were calculated, and another, such as one within a ligand or the loss of H2 or HX, may need less.", "breaks": [{"parts": [{"species": "Hf(NMe2)3", "name": "tris(dimethylamido)hafnium", "spins": {"Hf(NMe2)3": "doublet", "Hf(NMe2)3⁺": "singlet", "Hf(NMe2)3⁻": "singlet"}, "in_ωB97M-V_eV": {"adiabatic ionisation energy": 5.23, "adiabatic electron affinity": 0.11}}, {"species": "CF3", "name": "trifluoromethyl radical", "spins": {"CF3": "doublet", "CF3⁺": "singlet", "CF3⁻": "singlet"}, "in_ωB97M-V_eV": {"adiabatic ionisation energy": 8.91, "adiabatic electron affinity": 1.84}}], "thresholds": [{"bond dissociation energy at 0 K": "Hf(CF3)(NMe2)3 → Hf(NMe2)3 + CF3", "eV": {"ωB97M-V": 3.9, "PBE0-D3(BJ)": 3.56, "r²SCAN-D4": 3.53, "B2GP-PLYP-D3(BJ)": 3.78}, "agreement": "They agree on its sign, and span 0.37 eV (9% of ωB97M-V's).", "of_which_eV": {"zero-point": -0.04, "spin–orbit": 0.03}}, {"dissociative ionisation": "e⁻ + Hf(CF3)(NMe2)3 → Hf(NMe2)3⁺ + CF3 + 2 e⁻", "eV": {"ωB97M-V": 9.14, "PBE0-D3(BJ)": 8.8, "r²SCAN-D4": 8.78, "B2GP-PLYP-D3(BJ)": 8.95}, "agreement": "They agree on its sign, and span 0.36 eV (4% of ωB97M-V's).", "of_which_eV": {"zero-point": 0.03, "spin–orbit": 0.0}, "dissociation_energy_of_Hf(CF3)(NMe2)3⁺_into_these_in_ωB97M-V_eV": 3.07}, {"dissociative ionisation": "e⁻ + Hf(CF3)(NMe2)3 → Hf(NMe2)3 + CF3⁺ + 2 e⁻", "eV": {"ωB97M-V": 12.82, "PBE0-D3(BJ)": 12.65, "r²SCAN-D4": 12.65, "B2GP-PLYP-D3(BJ)": 12.85}, "agreement": "They agree on its sign, and span 0.20 eV (2% of ωB97M-V's).", "of_which_eV": {"zero-point": 0.02, "spin–orbit": 0.03}, "dissociation_energy_of_Hf(CF3)(NMe2)3⁺_into_these_in_ωB97M-V_eV": 6.75}, {"dissociative attachment": "e⁻ + Hf(CF3)(NMe2)3 → Hf(NMe2)3⁻ + CF3", "eV": {"ωB97M-V": 3.79, "PBE0-D3(BJ)": 3.46, "r²SCAN-D4": 3.45, "B2GP-PLYP-D3(BJ)": 3.57}, "agreement": "They agree on its sign, and span 0.34 eV (9% of ωB97M-V's).", "of_which_eV": {"zero-point": -0.14, "spin–orbit": 0.05}, "dissociation_energy_of_Hf(CF3)(NMe2)3⁻_into_these_in_ωB97M-V_eV": 3.6}, {"dissociative attachment": "e⁻ + Hf(CF3)(NMe2)3 → Hf(NMe2)3 + CF3⁻", "eV": {"ωB97M-V": 2.07, "PBE0-D3(BJ)": 2.07, "r²SCAN-D4": 2.03, "B2GP-PLYP-D3(BJ)": 2.12}, "agreement": "They agree on its sign, and span 0.09 eV (4% of ωB97M-V's).", "of_which_eV": {"zero-point": -0.12, "spin–orbit": 0.03}, "dissociation_energy_of_Hf(CF3)(NMe2)3⁻_into_these_in_ωB97M-V_eV": 1.88}, {"ion pair": "e⁻ + Hf(CF3)(NMe2)3 → Hf(NMe2)3⁺ + CF3⁻ + e⁻", "eV": {"ωB97M-V": 7.3, "PBE0-D3(BJ)": 7.3, "r²SCAN-D4": 7.27, "B2GP-PLYP-D3(BJ)": 7.29}, "agreement": "They agree on its sign, and span 0.03 eV (0% of ωB97M-V's).", "of_which_eV": {"zero-point": -0.05, "spin–orbit": 0.0}}]}, {"parts": [{"species": "Hf(CF3)(NMe2)2", "name": "bis(dimethylamido)(trifluoromethyl)hafnium", "spins": {"Hf(CF3)(NMe2)2": "doublet", "Hf(CF3)(NMe2)2⁺": "singlet", "Hf(CF3)(NMe2)2⁻": "singlet"}, "in_ωB97M-V_eV": {"adiabatic ionisation energy, to Hf(CF3)(NMe2)2⁺ (rearranged)": 4.11, "adiabatic electron affinity": 0.5}, "notes": ["Hf(CF3)(NMe2)2 has 1 further Hf–F contact at a bonding distance (2.42 Å).", "Hf(CF3)(NMe2)2⁺ has 1 stretched or broken C–F bond (3.44 Å) and 1 new C–N contact at a bonding distance (1.52 Å).", "In the search's def2-SVP, the lowest form with the neutral's bonds is a triplet 4.0 eV higher, which may not be a minimum."]}, {"species": "NMe2", "name": "dimethylaminyl radical", "spins": {"NMe2": "doublet", "NMe2⁺": "singlet", "NMe2⁻": "singlet"}, "in_ωB97M-V_eV": {"adiabatic ionisation energy, to NMe2⁺ (rearranged)": 5.76, "adiabatic electron affinity": 0.47}, "notes": ["NMe2⁺ has 1 stretched or broken C–H bond (1.97 Å) and 1 new N–H contact at a bonding distance (1.02 Å).", "In the search's def2-SVP, the lowest form with the neutral's bonds is a triplet 3.2 eV higher, which may not be a minimum."]}], "thresholds": [{"bond dissociation energy at 0 K": "Hf(CF3)(NMe2)3 → Hf(CF3)(NMe2)2 + NMe2", "eV": {"ωB97M-V": 4.37, "PBE0-D3(BJ)": 4.21, "r²SCAN-D4": 4.06, "B2GP-PLYP-D3(BJ)": 4.47}, "agreement": "They agree on its sign, and span 0.41 eV (9% of ωB97M-V's).", "of_which_eV": {"zero-point": -0.15, "spin–orbit": 0.05}}, {"dissociative ionisation": "e⁻ + Hf(CF3)(NMe2)3 → Hf(CF3)(NMe2)2⁺ (rearranged) + NMe2 + 2 e⁻", "eV": {"ωB97M-V": 8.48, "PBE0-D3(BJ)": 8.35, "r²SCAN-D4": 8.26, "B2GP-PLYP-D3(BJ)": 8.52}, "agreement": "They agree on its sign, and span 0.26 eV (3% of ωB97M-V's).", "of_which_eV": {"zero-point": -0.04, "spin–orbit": 0.02}, "dissociation_energy_of_Hf(CF3)(NMe2)3⁺_into_these_in_ωB97M-V_eV": 2.42}, {"dissociative ionisation": "e⁻ + Hf(CF3)(NMe2)3 → Hf(CF3)(NMe2)2 + NMe2⁺ (rearranged) + 2 e⁻", "eV": {"ωB97M-V": 10.13, "PBE0-D3(BJ)": 10.09, "r²SCAN-D4": 10.06, "B2GP-PLYP-D3(BJ)": 10.2}, "agreement": "They agree on its sign, and span 0.14 eV (1% of ωB97M-V's).", "of_which_eV": {"zero-point": 0.0, "spin–orbit": 0.05}, "dissociation_energy_of_Hf(CF3)(NMe2)3⁺_into_these_in_ωB97M-V_eV": 4.06}, {"dissociative attachment": "e⁻ + Hf(CF3)(NMe2)3 → Hf(CF3)(NMe2)2⁻ + NMe2", "eV": {"ωB97M-V": 3.86, "PBE0-D3(BJ)": 3.81, "r²SCAN-D4": 3.7, "B2GP-PLYP-D3(BJ)": 3.96}, "agreement": "They agree on its sign, and span 0.26 eV (7% of ωB97M-V's).", "of_which_eV": {"zero-point": -0.2, "spin–orbit": 0.04}, "dissociation_energy_of_Hf(CF3)(NMe2)3⁻_into_these_in_ωB97M-V_eV": 3.68}, {"dissociative attachment": "e⁻ + Hf(CF3)(NMe2)3 → Hf(CF3)(NMe2)2 + NMe2⁻", "eV": {"ωB97M-V": 3.9, "PBE0-D3(BJ)": 3.81, "r²SCAN-D4": 3.66, "B2GP-PLYP-D3(BJ)": 4.01}, "agreement": "They agree on its sign, and span 0.35 eV (9% of ωB97M-V's).", "of_which_eV": {"zero-point": -0.22, "spin–orbit": 0.05}, "dissociation_energy_of_Hf(CF3)(NMe2)3⁻_into_these_in_ωB97M-V_eV": 3.71}, {"ion pair": "e⁻ + Hf(CF3)(NMe2)3 → Hf(CF3)(NMe2)2⁺ (rearranged) + NMe2⁻ + e⁻", "eV": {"ωB97M-V": 8.02, "PBE0-D3(BJ)": 7.95, "r²SCAN-D4": 7.86, "B2GP-PLYP-D3(BJ)": 8.06}, "agreement": "They agree on its sign, and span 0.20 eV (2% of ωB97M-V's).", "of_which_eV": {"zero-point": -0.11, "spin–orbit": 0.02}}]}], "notes": ["In ωB97M-V the lowest dissociative ionisation here is e⁻ + Hf(CF3)(NMe2)3 → Hf(CF3)(NMe2)2⁺ (rearranged) + NMe2 + 2 e⁻, at 8.48 eV. It's the lowest in the other methods too.", "Of the thresholds given, the lowest whose ion keeps its own bonds is e⁻ + Hf(CF3)(NMe2)3 → Hf(NMe2)3⁺ + CF3 + 2 e⁻, at 9.14 eV.", "In ωB97M-V the lowest dissociative attachment here is e⁻ + Hf(CF3)(NMe2)3 → Hf(NMe2)3 + CF3⁻, at 2.07 eV. It's the lowest in the other methods too."]}, "structures": [{"species": "Hf(CF3)(NMe2)3", "spin": "singlet", "in_ωB97X-D3(BJ)": {"parts": [{"part": "Hf", "count": 1, "Hirshfeld_charge_e": 0.66}, {"part": "CF3", "count": 1, "distances_Å": {"Hf–C": 2.34}, "Hirshfeld_charge_e": -0.33}, {"part": "NMe2", "count": 3, "distances_Å": {"Hf–N": 2.019}, "Hirshfeld_charge_e": -0.11}], "angles_degrees": {"C–Hf–N": [106], "N–Hf–N": [113]}, "zero_point_energy_eV": 7.053, "atoms_Å": "Hf 0.000 0.000 0.000; F 1.173 2.466 1.585; C 1.066 1.106 1.765; F 2.354 0.678 1.989; F 0.431 0.959 2.976; C -0.603 -3.091 0.674; N 0.253 -1.971 0.356; C 1.667 -2.314 0.297; H -1.656 -2.771 0.704; H -0.352 -3.531 1.659; H -0.519 -3.896 -0.081; H 1.884 -3.055 -0.496; H 2.278 -1.415 0.081; H 2.035 -2.716 1.259; C 1.769 0.010 -2.691; N 0.934 0.618 -1.680; C 0.712 2.042 -1.883; H 2.772 0.477 -2.727; H 1.901 -1.063 -2.484; H 1.322 0.105 -3.700; H 1.659 2.613 -1.880; H 0.092 2.462 -1.066; H 0.183 2.251 -2.833; C -2.554 0.090 1.303; N -1.937 0.565 0.073; C -2.834 1.324 -0.770; H -1.818 -0.460 1.922; H -3.397 -0.601 1.108; H -2.926 0.923 1.927; H -2.314 1.654 -1.682; H -3.218 2.224 -0.251; H -3.708 0.721 -1.081"}}, {"species": "Hf(CF3)(NMe2)3⁺", "spin": "doublet", "⟨S²⟩_in_ωB97M-V": 0.76, "starts_relaxed": {"by the learned potential": 20, "by DFT": 2}, "in_ωB97X-D3(BJ)": {"parts": [{"part": "Hf", "count": 1, "Hirshfeld_charge_e": 0.74, "Hirshfeld_spin": -0.01}, {"part": "CF3", "count": 1, "distances_Å": {"Hf–C": 2.243}, "Hirshfeld_charge_e": -0.38, "Hirshfeld_spin": 0.01}, {"part": "NMe2", "count": 1, "distances_Å": {"Hf–N": 1.979}, "Hirshfeld_charge_e": 0.04, "Hirshfeld_spin": 0.07}, {"part": "NMe2", "count": 1, "distances_Å": {"Hf–N": 2.292}, "Hirshfeld_charge_e": 0.21, "Hirshfeld_spin": 0.01}, {"part": "NMe2", "count": 1, "distances_Å": {"Hf–N": 2.25}, "Hirshfeld_charge_e": 0.39, "Hirshfeld_spin": 0.91}], "angles_degrees": {"C–Hf–N": [38, 108, 123], "N–Hf–N": [85, 97, 126]}, "zero_point_energy_eV": 7.088, "atoms_Å": "Hf 0.000 0.000 0.000; F 2.729 1.877 -0.397; C 1.913 0.868 -0.788; F 2.671 0.005 -1.532; F -0.645 0.771 1.618; C 0.009 -2.922 1.186; N 0.206 -1.965 0.106; C 0.690 -2.547 -1.140; H -0.352 -2.408 2.090; H 0.956 -3.431 1.434; H -0.731 -3.690 0.903; H -0.023 -3.285 -1.546; H 0.833 -1.761 -1.907; H 1.671 -3.033 -1.009; C 1.018 1.357 -3.118; N 0.813 1.357 -1.659; C 0.291 2.649 -1.167; H 1.793 2.088 -3.398; H 1.335 0.363 -3.455; H 0.074 1.627 -3.609; H 0.992 3.470 -1.379; H 0.158 2.626 -0.070; H -0.677 2.853 -1.644; C -3.153 0.363 -0.536; N -1.913 0.006 -1.185; C -2.050 -0.463 -2.539; H -2.981 0.673 0.503; H -3.850 -0.494 -0.559; H -3.638 1.187 -1.092; H -1.072 -0.664 -2.993; H -2.597 0.279 -3.149; H -2.650 -1.392 -2.547"}}, {"species": "Hf(CF3)(NMe2)3⁻", "spin": "doublet", "⟨S²⟩_in_ωB97M-V": 0.75, "starts_relaxed": {"by the learned potential": 32, "by DFT": 3}, "in_ωB97X-D3(BJ)": {"parts": [{"part": "Hf", "count": 1, "Hirshfeld_charge_e": 0.48, "Hirshfeld_spin": 0.76}, {"part": "CF3", "count": 1, "distances_Å": {"Hf–C": 2.447}, "Hirshfeld_charge_e": -0.5, "Hirshfeld_spin": 0.07}, {"part": "NMe2", "count": 1, "distances_Å": {"Hf–N": 2.118}, "Hirshfeld_charge_e": -0.37, "Hirshfeld_spin": 0.05}, {"part": "NMe2", "count": 1, "distances_Å": {"Hf–N": 2.088}, "Hirshfeld_charge_e": -0.33, "Hirshfeld_spin": 0.04}, {"part": "NMe2", "count": 1, "distances_Å": {"Hf–N": 2.065}, "Hirshfeld_charge_e": -0.29, "Hirshfeld_spin": 0.07}], "angles_degrees": {"C–Hf–N": [92, 93, 154], "N–Hf–N": [98, 100, 126]}, "zero_point_energy_eV": 6.939, "atoms_Å": "Hf 0.000 0.000 0.000; F 0.098 3.140 0.880; C 0.366 1.909 1.486; F 1.630 2.111 2.033; F -0.462 1.935 2.605; C -0.914 -3.016 -0.449; N 0.142 -2.041 -0.548; C 1.399 -2.664 -0.881; H -1.877 -2.524 -0.237; H -0.735 -3.767 0.355; H -1.038 -3.594 -1.394; H 1.348 -3.214 -1.849; H 2.193 -1.904 -0.977; H 1.734 -3.400 -0.114; C 2.450 1.601 -1.237; N 1.284 0.777 -1.451; C 1.098 0.463 -2.846; H 2.365 2.587 -1.747; H 2.600 1.802 -0.166; H 3.377 1.120 -1.623; H 0.940 1.372 -3.470; H 0.220 -0.192 -2.980; H 1.974 -0.073 -3.278; C -2.549 -0.182 1.342; N -2.055 0.205 0.042; C -3.081 0.613 -0.871; H -1.705 -0.497 1.994; H -3.256 -1.041 1.295; H -3.055 0.648 1.878; H -2.636 0.891 -1.842; H -3.653 1.494 -0.503; H -3.824 -0.194 -1.063"}}], "run_times": ["ωB97X-D3(BJ) relaxations of a neutral species, with its vibrations, and its single points in four functionals and with spin–orbit coupling, and its ions at that structure, its Hartree–Fock orbitals and its dipole in small fields, in PySCF, 3 runs (23 to 32 atoms): 1,666 to 3,734 s each on 16 vCPUs (AMD EPYC).", "search over the ions' shapes, conformers and spins, with the learned potential OrbMol-v2, 5 runs (4 to 32 atoms): 17 to 483 s each on 4 vCPUs (AMD EPYC).", "ωB97X-D3(BJ) relaxations of a cation, with its vibrations, and its single points in four functionals and with spin–orbit coupling, in PySCF, 3 runs (23 to 32 atoms): 1,725 to 6,724 s each on 16 vCPUs (AMD EPYC, Intel Xeon).", "ωB97X-D3(BJ) relaxations of an anion, with its vibrations, and its single points in four functionals and with spin–orbit coupling, in PySCF, 3 runs (23 to 32 atoms): 2,866 to 5,272 s each on 16 vCPUs (AMD EPYC, Intel Xeon).", "ωB97X-D3(BJ) relaxations of a neutral species, with its vibrations, and its single points in four functionals and with spin–orbit coupling, and its ions at that structure, its Hartree–Fock orbitals and its dipole in small fields, in PySCF, 2 runs (4 to 9 atoms): 141 to 333 s each on 4 vCPUs (AMD EPYC).", "ωB97X-D3(BJ) relaxations of a cation, with its vibrations, and its single points in four functionals and with spin–orbit coupling, in PySCF, 2 runs (4 to 9 atoms): 104 to 185 s each on 4 vCPUs (AMD EPYC, Intel Xeon).", "ωB97X-D3(BJ) relaxations of an anion, with its vibrations, and its single points in four functionals and with spin–orbit coupling, in PySCF, 2 runs (4 to 9 atoms): 121 to 236 s each on 4 vCPUs (AMD EPYC)."]}